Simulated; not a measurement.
{"formula": "Na2CuF4", "space_group": "P2_1/c", "property": "electronic permittivity and Born charges", "method": {"name": "HSE06 perturbation theory, with the ions held, on the structure from r²SCAN, in its magnetic order", "program": "dft", "known_error": "In our tests of HSE06 on 15 magnetic insulators, beside four in which it gave no value or didn't finish, the electronic permittivity was typically 6% from the measured one, and no crystal's mean error was much over 10%, except in two compounds of Eu, whose values were 20 and 51% too high."}, "notes": ["The indices and the reflectance, at normal incidence, hold well below the gap and above the vibrations, and the polarisability is by Clausius and Mossotti's relation. A single permittivity is a mean over directions, and the single index and the reflectance follow from the mean electronic permittivity. The principal indices are listed lowest first, and the birefringence is their spread.", "Tensors have x along a and y in the plane of a and b, and a Born tensor is that of the atom at its site's listed position, with a row for each direction of the field. An element's sites are numbered in the structure's order.", "The structure's stability wasn't tested in HSE06.", "The remaining notes are on the crystal's structure and ground state.", "r²SCAN can choose the wrong magnetic order, or give one to a crystal that really has none."], "caution": "The crystal's structure or ground state is in some doubt; see the notes after the results.", "structure": {"cell": {"a": 3.271, "b": 9.197, "c": 5.592, "beta": 92.47}, "sites": [["Na", "4e", 0.4847, 0.1825, 0.5828], ["Cu", "2a", 0, 0, 0], ["F", "4e", 0.0103, 0.6918, 0.6254], ["F", "4e", 0.4243, 0.0503, 0.2354]], "relaxed_in": "r²SCAN", "starting_structure": "a measured one from the Crystallography Open Database"}, "values": {"electronic_permittivity": 2.02, "refractive_index": 1.42, "principal_refractive_indices": [1.392, 1.426, 1.44], "birefringence": 0.048, "reflectance_below_the_gap": 0.03, "electronic_polarisability_Å3_per_formula_unit": 5.07, "electronic_permittivity_tensor": [[2.04, 0, 0.06], [0, 2.03, 0], [0.06, 0, 1.97]], "born_charges_e": [{"site": "Na", "mean": 1.07, "tensor": [[1.02, -0.02, 0.01], [-0.01, 1.09, -0.1], [0, -0.04, 1.11]]}, {"site": "Cu", "mean": 1.91, "tensor": [[2.08, 0.05, 0.23], [0.08, 1.98, -0.09], [0.24, -0.12, 1.68]]}, {"site": "F1", "mean": -0.98, "tensor": [[-0.86, -0.02, 0], [0, -1.22, -0.18], [0, -0.19, -0.85]]}, {"site": "F2", "mean": -1.05, "tensor": [[-1.2, -0.03, -0.13], [-0.04, -0.86, -0.14], [-0.12, -0.13, -1.1]]}]}, "ground_state": {"method": "r²SCAN", "program": "dft", "energy_above_hull_meV_per_atom": 0, "magnetic_order": "ferromagnetic", "kind_of_order_is_decided_in_this_method": false}, "notes_on_the_results": {"notes": ["The remaining notes are on the crystal's structure and ground state.", "Learned potentials relaxed some other structures of this formula and put them higher, and DFT didn't calculate them, so one may still be lower.", "The magnetic order is undecided, since the lowest states are too close to rank with confidence.", "The gap depends on the order: in r²SCAN and on the same k-points, another state, with opposed spins and no net moment, has a gap that is 0.11 eV wider.", "Without a U, the gap in r²SCAN of a compound with moments on an open d shell can be several times too narrow."]}, "run_times": {"this_property": ["HSE06 single point (14 atoms, 24 k-points, spin-polarised): 26 s on 16 vCPUs (AMD EPYC).", "HSE06 DFPT permittivity and Born charges with their ground state (14 atoms, 24 k-points, further k-points of its own for the field's response, spin-polarised): 4.5 min on 16 vCPUs (AMD EPYC).", "Together these used 78 vCPU-minutes."]}}